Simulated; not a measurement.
{"subject": "A step of wet etching: the Si–H bond of Si(GeH₃)₃–H, attacked in water by ClO⁻, as an oxidant, with 3 further water molecules", "context": "The cluster is a free molecule that stands for one site of SiGe, with no lattice to hold it. The etchant is met in alkaline hypochlorite. Clusters and etchants are crossed systematically, so this needn't be a workable etch, and one step's rate isn't a film's etch rate.", "cluster_smiles": "[GeH3][Si:1]([GeH3])([GeH3])[H:2]", "etchant_smiles": "[O-:3][Cl:4]", "numbered_atoms": "1 is the centre, 2 leaves it, and 3 or an atom like it attacks, and parts from 4. Protons on N, O, S and halogens are free to move, so the names are of the starting forms.", "total_charge": -1, "method": {"search": "A learned potential (OrbMol-v2), with a correction for the solvent that we fitted to DFT, searched at random for the complexes, intermediates and saddles, with protons passing directly or by way of the other molecules. It kept only paths on which the named etchant breaks the named bond, though a water may bind the centre too, and which leave the cluster's other bonds whole. So an attack by another of the molecules, on another bond or on a capping group may be faster. Most of that search ran on a quicker network that we taught to copy the potential, which then refined the lowest. All structures are closed shells, so no path by way of radicals, or of the solid's own electrons and holes, was searched.", "structures_and_vibrations": "B3LYP-D4 in PySCF, in a C-PCM continuum of water with SMD's radii (but at least 2 Å for metals), then converged the lowest candidates, followed each saddle downhill to both its ends by relaxations in short steps, and gave the vibrations, by differences of its forces. Its basis is def2-SVP on H to F, and def2-TZVP on heavier atoms without the main groups' f functions, with diffuse functions on N, chalcogens and halogens. Every structure, vibration and energy here is from DFT or beyond. ", "energies": "Final energies are single points by PySCF, in the def2-TZVPD basis with density fitting, in SMD's continuum of water at 25 °C, with SMD18's radii for Br and I and at least 2 Å for each metal. Elements past Kr have def2's scalar-relativistic core potentials, and there is no other relativity, no spin–orbit coupling and no counterpoise correction. The second continuum is C-PCM, with 1.2 times the van der Waals radii (1.32 Å for H, and at least 2.4 Å for metals) and no surface tensions. The values in a vacuum are on the same structures. There most ions with two or more negative charges don't bind their last electrons, which only the basis holds in. CCSD(T) is a composite estimate of its basis limit in a vacuum, with ωB97M-V's solvation energy added: Hartree–Fock in quadruple zeta, MP2's correlation extrapolated from triple and quadruple zeta (both by PySCF), and Psi4's DLPNO-CCSD(T) less its local MP2 in triple zeta, with its normal cut-offs, but for a tight one on pairs and looser ones on triples. The bases are jun-cc-pV(n+d)Z for H, B to F and Al to Cl, cc-pwCVnZ for the d block, and aug-cc-pwCVnZ less its highest diffuse shell for the heavier p block, with core potentials from Cu on. The d block's outer cores and the heavier p block's d shells are correlated, and other cores are frozen. On 14 small reactions of ours, the local approximation was 0.014 eV (0.6% of their mean size) from canonical CCSD(T) on average, and at most 0.04 eV (3%), and bound every complex a little too weakly.", "charges_and_bond_orders": "Charges, Wiberg's bond orders (both in intrinsic atomic orbitals) and frontier levels are ωB97M-V's in SMD. Atoms are numbered by their lines in that point's own structure, and angles are in degrees.", "free_energies": "A free energy adds to each method's energy the zero-point and thermal terms of a rigid rotor and harmonic oscillator, with Grimme's free-rotor entropy for soft modes, at 1 mol/L. Each state is the lowest arrangement that was found for it, with no symmetry number or entropy of conformers, so values are for one bond. Changes of conformer and of hydrogen bonds, the moves of protons away from an intermediate's centre or within the reactants' and products' complexes, and a metal's uptake of water are all taken to be fast.", "barriers_and_rates": "The barrier is the largest rise in free energy along the path, from the separate reactants, their complex, or any intermediate that is reached before that rise's top. B3LYP-D4, with estimated thermal terms, judges which minima off the path are so reached. But where such a minimum seemed deep enough to raise the barrier, and its way in lay within about 30 kJ/mol of that top, ωB97M-V at 25 °C settles it for all methods. Every method's barrier is along the path that is lowest by ωB97M-V, which needn't be its own lowest. Rates are Eyring's, with no tunnelling or recrossing. The continuum is that of pure water at 25 °C at every temperature, which is a rough stand-in for a hot or concentrated bath, and its own entropy is counted in the energy. Bringing molecules together costs a gas's entropy here, so a barrier from the separate reactants probably grows too fast with temperature, by roughly 15 kJ/mol in 100 K, and these rates give no reliable activation energy."}, "known_errors": "These calculations missed their check against measurements, in every method. On 31 measured rates of molecules in water, ωB97M-V's barriers are 13 kJ/mol (17%) off on average, which is over a hundredfold in rate. It orders 49 of 53 clearly different pairs of molecules' rates rightly, but its differences are about as far off as the measured ones are large. Against 19 etch rates of Si, Ge and their compounds, each taken as one site's barrier, it's 27 kJ/mol (30%) off, and orders only 16 of 21 clear pairs rightly, so it doesn't predict selectivities. Its 22 activation energies are 30 kJ/mol (51%) too low on average. No molecule tested an oxidation, fluoride's attack on Si, or any bond of Si or Ge but Si–O, and nothing tested HfO₂, ZrO₂, a low-k film or any III–V compound but AlN. For Si–Si and Si–H bonds, ωB97M-V's barriers are 4 kJ/mol (5%) off on average against five etch rates of silicon, in baths with no oxidant. The products' complex is the lowest oxidised form that was found, which may lie further steps beyond the last saddle. The search sought only the transfer of the oxidant's O, and not of its Cl, which may be much faster. In our own tests, three new searches in place of the one, with an earlier and less thorough way of following them up, moved 102 barriers by 4 kJ/mol (6%) on average, 13 of them by over 10, and by at most 26. Converging and vibrating the structures again in a triple-zeta basis on every atom moved 21 smaller cases' barriers by 1.2 kJ/mol (1.4%) on average, and by at most 4. The forces leave out the grid's response. Adding it, on a finer grid, moved 34 structures' free energies by 0.3 kJ/mol on average (0.4% of a typical barrier), and by at most 3.", "separate_reactants": {"about": "The zero of every level is the cluster alone at 1 mol/L, and the etchant together with its waters at 1 mol/L, each in the continuum.", "cluster": {"centre": "Si2", "centre's_charge": 0.14, "centre's_neighbours": [{"atoms": "Si2–H8", "group": "H, which leaves", "length_ang": 1.49, "bond_order": 0.96, "charge": -0.1}, {"atoms": "Si2–Ge1", "group": "GeH₃", "length_ang": 2.39, "bond_order": 0.99, "charge": 0.24, "angle_from_the_leaving_atom": 109}, {"atoms": "Si2–Ge3", "group": "GeH₃", "length_ang": 2.391, "bond_order": 0.99, "charge": 0.24, "angle_from_the_leaving_atom": 109}, {"atoms": "Si2–Ge4", "group": "GeH₃", "length_ang": 2.39, "bond_order": 0.99, "charge": 0.24, "angle_from_the_leaving_atom": 109}], "highest_filled_eV": -9.488, "lowest_empty_eV": 1.269}, "etchant_with_its_waters": {"molecules": "OCl⁻ + 3 H₂O", "highest_filled_eV": -9.177, "imaginary_modes_counted_as_real_per_cm": ["35i"]}}, "mechanism": "oxidation in several steps", "lowest_path_found": [{"point": "the reactants' complex", "molecules": "Ge₃SiH₁₀ + OCl⁻ + 3 H₂O", "free_energy_at_25_C_kJ_per_mol": {"ωB97M-V": 29.7, "PBE0-D3(BJ)": 31.1, "r²SCAN-D4": 30.3, "LC-ωPBE-D3(BJ)": 31.0, "ωB97M-V in C-PCM": 43.4}, "energy_without_thermal_terms_by_ωB97M-V_kJ_per_mol": -29.0, "centre": "Si2", "centre's_charge": 0.13, "centre's_neighbours": [{"atoms": "Si2–H5", "group": "H, which leaves", "length_ang": 1.491, "bond_order": 0.96, "charge": -0.1}, {"atoms": "Si2–Ge1", "group": "GeH₃", "length_ang": 2.391, "bond_order": 0.99, "charge": 0.24, "angle_from_the_leaving_atom": 108}, {"atoms": "Si2–Ge3", "group": "GeH₃", "length_ang": 2.393, "bond_order": 0.99, "charge": 0.24, "angle_from_the_leaving_atom": 108}, {"atoms": "Si2–Ge4", "group": "GeH₃", "length_ang": 2.39, "bond_order": 0.99, "charge": 0.25, "angle_from_the_leaving_atom": 107}], "imaginary_modes_counted_as_real_per_cm": ["30i"]}, {"point": "saddle 1", "what": "Between the two ends of its descents, Si2–O6 forms.", "unstable_mode_per_cm": "83i", "that_mode_mostly_changes": ["Si2–O6"], "free_energy_at_25_C_kJ_per_mol": {"ωB97M-V": 47.2, "PBE0-D3(BJ)": 51.4, "r²SCAN-D4": 45.9, "LC-ωPBE-D3(BJ)": 56.7, "ωB97M-V in C-PCM": 41.4}, "energy_without_thermal_terms_by_ωB97M-V_kJ_per_mol": -20.0, "centre": "Si2", "centre's_charge": 0.31, "centre's_neighbours": [{"atoms": "Si2–H5", "group": "H, which leaves", "length_ang": 1.485, "bond_order": 0.93, "charge": -0.12}, {"atoms": "Si2–Ge1", "group": "GeH₃", "length_ang": 2.388, "bond_order": 0.98, "charge": 0.22, "angle_from_the_leaving_atom": 118}, {"atoms": "Si2–Ge3", "group": "GeH₃", "length_ang": 2.467, "bond_order": 0.85, "charge": 0.1, "angle_from_the_leaving_atom": 96}, {"atoms": "Si2–Ge4", "group": "GeH₃", "length_ang": 2.399, "bond_order": 0.95, "charge": 0.21, "angle_from_the_leaving_atom": 121}, {"atoms": "Si2–O6", "group": "O(Cl)", "length_ang": 2.228, "bond_order": 0.19, "charge": -0.72, "hydrogen_bonds_accepted": 2, "angle_from_the_leaving_atom": 81}]}, {"point": "intermediate 1", "what": "an adduct", "molecules": "Ge₃SiH₁₀OCl⁻ + 3 H₂O", "free_energy_at_25_C_kJ_per_mol": {"ωB97M-V": 44.6, "PBE0-D3(BJ)": 47.7, "r²SCAN-D4": 38.9, "LC-ωPBE-D3(BJ)": 57.9, "ωB97M-V in C-PCM": 38.1}, "energy_without_thermal_terms_by_ωB97M-V_kJ_per_mol": -21.5, "centre": "Si2", "centre's_charge": 0.4, "centre's_neighbours": [{"atoms": "Si2–H5", "group": "H, which leaves", "length_ang": 1.491, "bond_order": 0.9, "charge": -0.14}, {"atoms": "Si2–Ge1", "group": "GeH₃", "length_ang": 2.394, "bond_order": 0.96, "charge": 0.19, "angle_from_the_leaving_atom": 118}, {"atoms": "Si2–Ge3", "group": "GeH₃", "length_ang": 2.518, "bond_order": 0.78, "charge": 0.04, "angle_from_the_leaving_atom": 91}, {"atoms": "Si2–Ge4", "group": "GeH₃", "length_ang": 2.412, "bond_order": 0.92, "charge": 0.19, "angle_from_the_leaving_atom": 124}, {"atoms": "Si2–O6", "group": "O(Cl)", "length_ang": 1.974, "bond_order": 0.31, "charge": -0.7, "hydrogen_bonds_accepted": 2, "angle_from_the_leaving_atom": 88}]}, {"point": "saddle 2", "what": "Between the two ends of its descents, H5–O6 forms, Si2–H5 breaks and O6–Cl7 breaks.", "unstable_mode_per_cm": "423i", "that_mode_mostly_changes": ["H5–O6", "O6–Cl7"], "free_energy_at_25_C_kJ_per_mol": {"ωB97M-V": 100.2, "PBE0-D3(BJ)": 79.1, "r²SCAN-D4": 50.8, "LC-ωPBE-D3(BJ)": 128.1, "ωB97M-V in C-PCM": 92.3}, "energy_without_thermal_terms_by_ωB97M-V_kJ_per_mol": 41.3, "centre": "Si2", "centre's_charge": 0.48, "centre's_neighbours": [{"atoms": "Si2–H5", "group": "H, which leaves", "length_ang": 1.557, "bond_order": 0.65, "charge": -0.09}, {"atoms": "Si2–Ge1", "group": "GeH₃", "length_ang": 2.398, "bond_order": 0.94, "charge": 0.17, "angle_from_the_leaving_atom": 123}, {"atoms": "Si2–Ge3", "group": "GeH₃", "length_ang": 2.4, "bond_order": 0.94, "charge": 0.18, "angle_from_the_leaving_atom": 124}, {"atoms": "Si2–Ge4", "group": "GeH₃", "length_ang": 2.498, "bond_order": 0.79, "charge": 0.1, "angle_from_the_leaving_atom": 84}, {"atoms": "Si2–O6", "group": "O(Cl)", "length_ang": 1.79, "bond_order": 0.47, "charge": -0.67, "hydrogen_bonds_accepted": 1, "angle_from_the_leaving_atom": 65}], "other_changing_bonds": [{"atoms": "H5–O6", "length_ang": 1.802, "bond_order": 0.16}, {"atoms": "O6–Cl7", "length_ang": 1.959, "bond_order": 0.73}]}, {"point": "the products' complex", "molecules": "Ge₃SiH₁₀O + Cl⁻ + 3 H₂O", "free_energy_at_25_C_kJ_per_mol": {"ωB97M-V": -361.0, "PBE0-D3(BJ)": -355.9, "r²SCAN-D4": -358.8, "LC-ωPBE-D3(BJ)": -358.9, "ωB97M-V in C-PCM": -364.8}, "energy_without_thermal_terms_by_ωB97M-V_kJ_per_mol": -439.8, "centre": "Si2", "centre's_charge": 0.62, "centre's_neighbours": [{"atoms": "Si2–H5", "group": "H(O), which leaves", "length_ang": 3.017, "bond_order": 0, "charge": 0.38}, {"atoms": "Si2–Ge1", "group": "GeH₃", "length_ang": 2.399, "bond_order": 0.94, "charge": 0.18}, {"atoms": "Si2–Ge3", "group": "GeH₃", "length_ang": 2.397, "bond_order": 0.95, "charge": 0.2}, {"atoms": "Si2–Ge4", "group": "GeH₃", "length_ang": 2.391, "bond_order": 0.97, "charge": 0.22}, {"atoms": "Si2–O10", "group": "OH", "length_ang": 1.675, "bond_order": 0.74, "charge": -0.89, "hydrogen_bonds_accepted": 0}]}], "barrier": {"at_25_C_kJ_per_mol": {"ωB97M-V": 100.2, "PBE0-D3(BJ)": 79.1, "r²SCAN-D4": 50.8, "LC-ωPBE-D3(BJ)": 128.1, "ωB97M-V in C-PCM": 92.3}, "range_over_the_methods_kJ_per_mol": 77.3, "that_range_as_percent_of_ωB97M-V's_barrier": 77, "by_ωB97M-V_it_runs": "from the separate reactants to saddle 2", "its_parts_by_ωB97M-V_kJ_per_mol": {"energy_in_a_vacuum": -31.8, "the_continuum": 73.1, "zero_point_energy": 2.1, "thermal_enthalpy": 0.4, "minus_T_times_entropy": 56.4}, "the_same_rise_by_the_structures'_B3LYP-D4_kJ_per_mol": 81.0}, "rates": [{"celsius": 25, "barrier_by_ωB97M-V_kJ_per_mol": 100.2, "log10_of_the_rate_per_second_with_1_mol_per_L_of_etchant": {"ωB97M-V": -4.8, "PBE0-D3(BJ)": -1.1, "r²SCAN-D4": 3.9, "LC-ωPBE-D3(BJ)": -9.6, "ωB97M-V in C-PCM": -3.4}, "log10_of_the_dilute_rate_constant_from_the_separate_reactants_by_ωB97M-V_L_per_mol_s": -4.8}, {"celsius": 80, "barrier_by_ωB97M-V_kJ_per_mol": 110.4, "log10_of_the_rate_per_second_with_1_mol_per_L_of_etchant": {"ωB97M-V": -3.5, "PBE0-D3(BJ)": -0.4, "r²SCAN-D4": 3.8, "LC-ωPBE-D3(BJ)": -7.6, "ωB97M-V in C-PCM": -2.3}}], "another_path": {"mechanism": "oxidation in one step", "points": ["the reactants' complex", {"point": "saddle 3", "what": "Between the two ends of its descents, Si2–O6 forms, H5–O6 forms, Si2–H5 breaks and O6–Cl7 breaks.", "unstable_mode_per_cm": "433i", "that_mode_mostly_changes": ["H5–O6", "O6–Cl7"], "free_energy_at_25_C_kJ_per_mol": {"ωB97M-V": 102.9, "PBE0-D3(BJ)": 81.4, "r²SCAN-D4": 49.5, "LC-ωPBE-D3(BJ)": 131.5, "ωB97M-V in C-PCM": 91.9}, "energy_without_thermal_terms_by_ωB97M-V_kJ_per_mol": 45.0, "centre": "Si2", "centre's_charge": 0.47, "centre's_neighbours": [{"atoms": "Si2–H5", "group": "H, which leaves", "length_ang": 1.562, "bond_order": 0.64, "charge": -0.08}, {"atoms": "Si2–Ge1", "group": "GeH₃", "length_ang": 2.49, "bond_order": 0.8, "charge": 0.11, "angle_from_the_leaving_atom": 84}, {"atoms": "Si2–Ge3", "group": "GeH₃", "length_ang": 2.397, "bond_order": 0.94, "charge": 0.19, "angle_from_the_leaving_atom": 123}, {"atoms": "Si2–Ge4", "group": "GeH₃", "length_ang": 2.398, "bond_order": 0.94, "charge": 0.19, "angle_from_the_leaving_atom": 123}, {"atoms": "Si2–O6", "group": "O(Cl)", "length_ang": 1.795, "bond_order": 0.46, "charge": -0.65, "hydrogen_bonds_accepted": 2, "angle_from_the_leaving_atom": 64}], "other_changing_bonds": [{"atoms": "H5–O6", "length_ang": 1.783, "bond_order": 0.17}, {"atoms": "O6–Cl7", "length_ang": 1.982, "bond_order": 0.7}], "other_imaginary_modes_counted_as_real_per_cm": ["12i"]}, "the products' complex"], "barrier_at_25_C_kJ_per_mol": {"ωB97M-V": 102.9, "PBE0-D3(BJ)": 81.4, "r²SCAN-D4": 49.5, "LC-ωPBE-D3(BJ)": 131.5, "ωB97M-V in C-PCM": 91.9}}, "net_reaction": {"about": "That bond's reaction with the neutral reagent, between separate molecules in the continuum with no explicit water, each at 1 mol/L but for water, which is pure. The path's own products may differ from these, as by taking up water. Against eight measured equilibria, ωB97M-V's net reactions are 28 kJ/mol (109%) too favourable for the four in which HF replaces a borate's OH, and 6 (47%) off on average for the rest.", "smiles": "OCl + [GeH3][SiH]([GeH3])[GeH3] >> Cl + O[Si]([GeH3])([GeH3])[GeH3]", "free_energy_at_25_C_kJ_per_mol": {"ωB97M-V": -312.0, "PBE0-D3(BJ)": -306.7, "r²SCAN-D4": -311.4, "LC-ωPBE-D3(BJ)": -316.2, "CCSD(T)": -317.3, "ωB97M-V in C-PCM": -312.5}, "energy_without_thermal_terms_by_ωB97M-V_kJ_per_mol": -317.3}, "starts_in_the_search": 8030, "series": ["Si–H, with H or GeH₃ on the centre, in which what changes is the number of GeH₃ groups on the centre", "Si–H, with OH or GeH₃ on the centre, in which what changes is the number of GeH₃ groups on the centre", "Si–H, with F or GeH₃ on the centre, in which what changes is the number of GeH₃ groups on the centre", "Si–H, with SiH₃ or GeH₃ on the centre, in which what changes is the number of GeH₃ groups on the centre", "M–H with three M′H₃ groups, in which what changes is the elements M and M′", "Si(GeH₃)₃–H with each etchant"], "structures_ang": {"the separate cluster": ["Ge -1.909 -0.690 0.993", "Si -0.333 0.466 -0.381", "Ge 1.278 1.575 0.994", "Ge 0.770 -1.084 -1.828", "H -2.629 0.277 1.957", "H -1.181 -1.755 1.840", "H -2.979 -1.405 0.141", "H -1.051 1.481 -1.202", "H 0.602 2.580 1.951", "H 2.040 0.540 1.848", "H 2.310 2.343 0.141", "H 1.814 -0.373 -2.716", "H 1.503 -2.151 -0.988", "H -0.236 -1.806 -2.750"], "the reactants' complex": ["Ge 0.450 -1.572 -3.126", "Si -1.194 -0.897 -1.525", "Ge -1.325 1.492 -1.504", "Ge -0.732 -1.888 0.600", "H -2.515 -1.423 -1.976", "O 0.742 1.531 1.578", "Cl 1.117 3.176 1.805", "O -1.672 1.283 2.704", "O 2.478 0.640 -0.248", "O 1.916 0.072 3.481", "H 0.584 -3.109 -3.179", "H 1.831 -0.986 -2.766", "H 0.079 -1.074 -4.540", "H -2.116 2.025 -0.294", "H 0.080 2.123 -1.495", "H -2.043 1.963 -2.789", "H -0.667 -3.424 0.447", "H -1.856 -1.571 1.612", "H 0.604 -1.410 1.192", "H -1.988 0.398 2.472", "H -0.781 1.353 2.257", "H 1.795 0.978 0.398", "H 1.998 0.519 -1.079", "H 1.485 0.638 2.778", "H 1.728 -0.835 3.199"], "saddle 1": ["Ge 0.793 -1.817 -1.921", "Si 0.226 0.425 -1.322", "Ge -0.945 0.984 -3.419", "Ge -1.662 0.733 0.125", "H 1.275 1.470 -1.444", "O 1.248 0.110 0.632", "Cl 2.954 0.060 0.550", "O 0.801 1.903 2.597", "O 0.172 -0.297 4.262", "O 0.541 -2.041 2.072", "H -0.517 -2.611 -2.146", "H 1.560 -1.854 -3.265", "H 1.631 -2.596 -0.887", "H -2.076 -0.007 -3.823", "H -0.017 1.045 -4.671", "H -1.648 2.376 -3.399", "H -1.668 -0.134 1.401", "H -1.762 2.211 0.575", "H -2.959 0.413 -0.655", "H 0.949 1.285 1.829", "H 0.010 2.408 2.355", "H 0.259 -0.984 3.565", "H 0.356 0.536 3.774", "H -0.312 -2.346 1.729", "H 0.786 -1.272 1.486"], "intermediate 1": ["Ge 0.818 -1.815 -1.971", "Si 0.319 0.397 -1.205", "Ge -0.908 0.989 -3.323", "Ge -1.678 0.700 0.113", "H 1.323 1.471 -1.456", "O 1.180 0.118 0.550", "Cl 2.905 -0.018 0.560", "O 0.799 1.932 2.587", "O 0.425 -0.301 4.296", "O 0.394 -2.036 2.058", "H -0.505 -2.555 -2.286", "H 1.622 -1.791 -3.295", "H 1.605 -2.705 -0.979", "H -2.046 0.027 -3.793", "H 0.025 1.083 -4.575", "H -1.611 2.386 -3.303", "H -1.685 0.165 1.563", "H -2.023 2.208 0.190", "H -2.852 0.017 -0.630", "H 0.901 1.333 1.807", "H -0.045 2.385 2.437", "H 0.378 -0.982 3.589", "H 0.538 0.534 3.793", "H -0.517 -2.256 1.813", "H 0.638 -1.288 1.457"], "saddle 2": ["Ge -0.037 0.484 -1.687", "Si -0.268 -1.200 0.004", "Ge 0.969 -3.190 -0.512", "Ge -2.454 -2.067 -0.841", "H -1.064 -0.986 1.324", "O 0.679 -0.529 1.367", "Cl 2.584 -0.114 1.184", "O 2.661 3.117 0.345", "O -0.234 1.771 2.543", "O -0.069 3.662 0.587", "H -1.095 1.603 -1.503", "H 1.340 1.182 -1.754", "H -0.303 -0.134 -3.082", "H 0.627 -3.671 -1.943", "H 2.509 -3.064 -0.434", "H 0.571 -4.341 0.446", "H -2.466 -2.535 -2.326", "H -2.967 -3.285 -0.019", "H -3.589 -1.007 -0.734", "H 1.706 3.356 0.388", "H 2.670 2.167 0.560", "H 0.074 0.925 2.131", "H -1.129 1.580 2.861", "H -0.210 2.978 1.291", "H -0.507 3.297 -0.197"], "the products' complex": ["Ge -1.744 1.377 -0.682", "Si -0.567 0.369 1.150", "Ge -2.057 -1.092 2.329", "Ge 0.235 2.082 2.611", "H 1.803 0.410 -0.717", "O 2.221 0.649 -1.570", "Cl 0.281 -2.922 -1.109", "O 3.328 -1.992 -1.646", "O 0.320 -0.580 -3.233", "O 0.792 -0.453 0.618", "H -2.268 0.319 -1.679", "H -2.960 2.170 -0.155", "H -0.842 2.355 -1.465", "H -1.334 -1.817 3.485", "H -2.662 -2.165 1.399", "H -3.222 -0.276 2.931", "H 1.227 3.012 1.879", "H 0.956 1.482 3.837", "H -0.944 2.940 3.117", "H 3.111 -1.035 -1.650", "H 2.455 -2.409 -1.487", "H -0.547 -0.147 -3.207", "H 0.231 -1.346 -2.618", "H 1.554 0.352 -2.229", "H 0.631 -1.281 0.090"], "saddle 3": ["Ge -0.189 -3.137 0.223", "Si 0.529 -0.754 0.178", "Ge 2.233 -1.024 -1.486", "Ge 1.378 -0.693 2.419", "H -0.969 -0.489 -0.175", "O 0.062 0.962 -0.067", "Cl 1.365 2.446 0.105", "O -1.124 1.713 -2.441", "O -2.976 3.194 -0.890", "O -1.903 2.100 1.498", "H -1.301 -3.399 1.279", "H -0.798 -3.600 -1.131", "H 0.946 -4.152 0.545", "H 1.599 -1.243 -2.882", "H 3.087 -2.278 -1.185", "H 3.207 0.170 -1.621", "H 0.213 -0.623 3.437", "H 2.165 -1.988 2.734", "H 2.315 0.496 2.731", "H -0.639 1.422 -1.631", "H -0.487 2.252 -2.934", "H -2.373 2.737 -1.515", "H -2.683 2.863 -0.013", "H -1.190 1.642 0.992", "H -2.467 1.385 1.829"]}, "run_times": ["search by a learned potential (OrbMol-v2) plus a model of solvation (25 atoms): 631 s on 32 vCPUs (AMD EPYC).", "convergence of saddles, with the descents to their ends, by B3LYP-D4 in C-PCM water, in PySCF, 3 runs (25 atoms): 832 to 1,764 s each on 8 vCPUs (AMD EPYC).", "relaxation of the lowest candidates by B3LYP-D4 in C-PCM water, in PySCF, 4 runs (15 to 25 atoms): 36 to 977 s each on 8 vCPUs (AMD EPYC).", "vibrations by B3LYP-D4 in C-PCM water, in PySCF, 6 runs (25 atoms): 588 to 695 s each on 32 vCPUs (AMD EPYC, Intel Xeon).", "search by a learned potential (OrbMol-v2) plus a model of solvation, 3 runs (11 to 15 atoms): 23 to 164 s each on 16 vCPUs (AMD EPYC, Intel Xeon).", "relaxation of the lowest candidates by B3LYP-D4 in C-PCM water, in PySCF, 4 runs (2 to 14 atoms): 16 to 142 s each on 4 vCPUs (AMD EPYC, Intel Xeon).", "vibrations by B3LYP-D4 in C-PCM water, in PySCF, 2 runs (14 to 15 atoms): 179 to 199 s each on 16 vCPUs (AMD EPYC, Intel Xeon).", "vibrations by B3LYP-D4 in C-PCM water, in PySCF, 3 runs (2 to 11 atoms): 7 to 135 s each on 4 vCPUs (AMD EPYC).", "search by a learned potential (OrbMol-v2) plus a model of solvation, 2 runs (2 to 3 atoms): 9 to 51 s each on 4 vCPUs (AMD EPYC).", "def2-TZVPD single points in PySCF, in four functionals in SMD water, and in ωB97M-V also in C-PCM and a vacuum, 11 runs (2 to 25 atoms): 9 to 1,279 s each on 4 vCPUs (AMD EPYC)."]}